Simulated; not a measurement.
{"film": "amorphous In–Ga–Zn oxide (In:Ga:Zn = 3:1:1)", "defect": "a doubly ionised oxygen vacancy", "series": "Oxygen vacancies in whole cells of amorphous In–Ga–Zn oxides, from film to film", "method": "Plane-wave PAW DFT in our DFT code, at the one k-point (¼, ¼, ¼) and at the film's own fixed lattice. r²SCAN found the structures, with the middle of a smooth cutoff at 330 eV in the searches and then at 540 eV. HSE06, DD-PBE0 and HISS are single points at those structures, at 510 eV. DD-PBE0 has 1/ε∞ = 0.26 of exact exchange, by the film's calculated ε∞, and HISS is a double range-separated hybrid. An even number of electrons was relaxed without spin, and then tested for a lower magnetic state in r²SCAN, but not in the hybrids. \"HSE06, relaxed\" has each structure converged again in HSE06. The search alone was at the k-point (½, ½, ½). A site is named by the metals about its O in the perfect film. A vacancy's site is the O's place that is left over when all O are matched to those by the least movement. The vacancy was relaxed at every O, and again with each near O halfway into it. Further starts came from a learned potential, which relaxed nine hard shakes at every O, and annealed the 16 lowest sites for 16 ps at up to 900 K. The neutral vacancy was relaxed at every O and about the lowest ionised forms, with metals drawn together, but had no anneal of its own, which may raise the level. A neutral form counts only if it keeps its electrons, though one that gives them to the conduction band may lie lower. A minimum or a hop wasn't kept if its atoms that move over 0.5 Å (16 or more, for a neutral form) form a chain across the cell, and so join their own images. A glass can relax for good when it's disturbed. So at low or limiting minima the defect was undone and the film relaxed, and any gain of over 0.05 eV was added back there, and at each minimum that is nearer to that film than to the first. That test can miss a gain, so a low site may still owe some of its depth to one. It can also find a gain that a form hadn't taken, which puts that form too high. A vacancy's O was put back in its own place and in other holes, 24 of them for the lowest sites. A minimum's chain across the cell was counted from the first film. But once the search had ended, up to two refused minima of charge +2 were tested further, if they lay over 0.05 eV under the lowest and had no chain as counted from a film that had relaxed for good. Each was kept if it stayed that low after more tests for a gain, and also after allowing for its change against plain vacancies in a cell four times as large. A gain that those tests found was also added back at any kept minimum that is nearer to its film than to every earlier one. The table's energies are r²SCAN single points at 540 eV on the search's structures. An O's lowest minimum may also be one that the search for hops came upon, and the low sites were searched hardest. The cell's lowest were relaxed again at 540 eV. A linear fit of ours, of the hybrids' energies to interatomic distances, then picked any further minima of charge +2 that a hybrid might put under the lowest, and up to three of those were converged too. One was passed over if it lay in another relaxed film, or if its own or a neighbour's undoing showed a gain in r²SCAN, or by that fit one of over half its depth in a hybrid. No value is the fit's. A formation energy has the Fermi level at the same method's conduction edge, with the atoms at rest, counts O from ½O₂ and H from ½H₂, and has Kumagai and Oba's correction for a charge's images, as the mean over the cell's converged structures at that charge. The level is the Fermi level at which the lowest forms that were found at the two charges tie, wherever they lie in the cell. It's counted from that edge, so one in the gap is negative. Lengths, charges and harmonic wavenumbers are r²SCAN's. In, Ga and Zn count as bonded to O within 2.65, 2.35 and 2.5 Å, and to H within 2.45, 2.2 and 2.25. A bond to O is broken or made if it passes that by 0.15 Å on both sides.", "film's_making": "The film is modelled by 8 cubic, periodic and stoichiometric cells of 168 atoms, with no surface and no hydrogen of their own. A learned potential cooled each from a melt, at 10 K/ps from 1,900 to 700 K, at no pressure. r²SCAN relaxed the cells to zero pressure, though a cube keeps a shear stress of about 1 GPa, and aged them: it put a vacancy (neutral, and +2) or a proton at each O, or a hydride beside each metal atom, relaxed, undid that and relaxed again, and kept any form that was over 0.04 eV lower with no O–O or metal–metal bond. A wider search can still find lower ones. A sputtered or ALD film isn't made so, and its structure may differ.", "known_errors": "In six cells of different compositions, r²SCAN's search for the ionised vacancy went on with more starts at every O, about 65% more hops and a longer anneal at 1,000 K, which lowered the lowest site in two, by 0.05 and 0.15 eV (2 and 10% of the long-range barrier). None of those cells was of lowered density. A minimum that is nearer to several relaxed films than to the first takes the greatest of their gains, which may be too much. At the search's own sites every method takes r²SCAN's gain, which the lowest has in about a third of the cells. Some of a site's depth in a hybrid may be a gain of the film's that r²SCAN lacks. The remaining tests were of defects at single sites in such films. Forms in five compositions were relaxed again in cells eight times as large, in r²SCAN at the lower cutoff and with no new search. Some bare vacancies then gave their electrons to the band, and fell by 0.4 to 1.5 eV (30% of r²SCAN's gap or more), so the small cell can hold forms that a film wouldn't. They were all three neutral ones whose filled level lay within 0.3 eV of the conduction edge, three of 13 from there to 0.7, and seven of nine at +1 within 0.6, but none of 13 deeper forms. With electrons kept at the defect, 39 levels moved by 0.05 eV (root mean square; 4% of that gap), and 81 formation energies by 0.06, but 20 others, in which more than five atoms move over 0.5 Å, by 0.18 (15%). At the same structures, 16 r²SCAN levels differed in VASP by 0.04 eV, and 40 formation energies by 0.07 (root mean squares; 3 and 5% of the gap). From each method's conduction edge, 29 levels lay on average 0.57 eV higher in r²SCAN than in the RPA with G₀W₀'s edge, and 0.40 higher in HSE06 (19 and 14% of G₀W₀'s gap). DD-PBE0's and HISS's differed from the RPA's by 2 and 5% of it (root mean squares), though their gaps are 17% wider.", "lab_check": "We found no measured thermodynamic level or formation energy of this defect in an amorphous film, so those and their trends with composition are unchecked. In crystalline ZnO, each method makes the vacancy deep, with no stable +1 charge, as is observed. Its filled level's depth there was 32% (1.0 eV) less than its absorption peak's energy in HSE06, which misses our bar of 0.8 eV, and 9 to 11% less in DD-PBE0 and HISS. With no bar set, 53 neutral vacancies' filled levels in amorphous InGaZnO₄ were compared with the mean optical depths of states in two sorts of transistor, which were put down to vacancies only by comparison with DFT. On average HSE06's were 17 and 31% too shallow, DD-PBE0's 36 and 13% too deep, and HISS's within 15%. HSE06's gap of amorphous InGaZnO₄ is 21% under measured ones, and DD-PBE0's and HISS's are 8 to 9% over.", "cell": {"name": "cell 2", "atoms": "In42 Ga14 Zn14 O98", "side_Å": 12.91, "film's_density_g/cm³": 6.27, "defects_per_cm³": "5e+20"}, "table_in_r²SCAN": {"columns": "the O that was taken out and its metals; after a plain relaxation, the O whose place is vacant, the furthest move of an atom in Å and the energy; and the energy of the lowest minimum that was found with the first O's place vacant. Energies are in eV, over the table's lowest.", "rows": ["70 InGaZn2 70 0.8 0.71 0.52", "71 In2Zn2 71 0.7 1.71 1.40", "72 In2Zn 119 1.9 1.62 2.24", "73 In2GaZn 73 0.5 0.64 0.42", "74 In4 74 1.4 1.86 1.86", "75 In3Ga 75 0.8 0.84 0.84", "76 In3Ga 133 2.3 0.85 3.65", "77 In3Zn 77 0.9 1.81 1.81", "78 In2Zn2 78 0.8 1.70 1.70", "79 In3 79 0.7 1.91 1.86", "80 InGa2Zn 80 0.7 2.30 2.07", "81 In3Ga 164 1.9 1.26 none", "82 In3Ga 162 2.8 1.21 3.00", "83 In3 83 0.8 1.57 1.57", "84 In2GaZn 84 0.9 0.83 0.70", "85 In3Zn 85 0.5 2.31 2.19", "86 In4 84 2.2 0.70 none", "87 In3Zn 87 1.1 1.07 1.06", "88 In2GaZn 88 0.9 1.34 1.19", "89 In2Ga 89 0.6 1.51 1.37", "90 In4 73 3.0 0.60 2.35", "91 In3Zn 91 0.5 1.71 1.69", "92 In2Ga 92 1.2 3.07 3.07", "93 In2Ga 93 0.8 3.60 3.60", "94 InGa2 149 2.0 0.00 none", "95 In2GaZn 95 0.8 1.79 1.79", "96 InGaZn2 150 1.5 2.42 2.91", "97 In2Ga 97 1.0 2.24 2.24", "98 In2GaZn 163 2.0 2.14 2.88", "99 In4 99 0.6 1.86 1.54", "100 In2Ga 100 1.4 1.25 1.07", "101 In2Zn2 101 0.9 2.41 2.40", "102 In2GaZn 102 0.9 2.64 2.35", "103 In2Zn2 103 1.3 1.60 1.43", "104 InGa2 73 1.8 1.36 0.91", "105 In4 105 0.5 3.13 3.13", "106 In3 106 0.6 1.90 1.73", "107 Ga2Zn 107 0.7 3.85 3.85", "108 InGa2 108 0.9 2.67 2.51", "109 InGa2Zn 109 0.7 1.98 1.46", "110 In4 87 1.6 1.07 1.15", "111 In3Ga 111 0.7 3.38 2.56", "112 In2GaZn 123 2.2 1.44 none", "113 In3 113 0.7 1.45 1.07", "114 InGaZn 114 1.1 1.55 0.89", "115 In2Zn 115 0.8 1.44 1.39", "116 In3Ga 116 0.7 1.76 1.76", "117 InZn3 117 0.7 2.71 2.43", "118 In3Ga 118 0.5 2.32 2.31", "119 In3 119 0.7 1.60 1.60", "120 In3Zn 120 0.6 3.78 3.78", "121 In4 84 1.5 0.70 0.96", "122 In2GaZn 84 2.6 0.83 2.66", "123 In2GaZn 123 0.7 1.44 1.22", "124 In2Ga2 124 0.4 1.77 1.73", "125 In3Ga 164 2.5 1.26 1.11", "126 In2GaZn 126 0.7 1.26 1.01", "127 In2Zn2 164 3.0 1.26 none", "128 In3Ga 128 0.7 3.74 3.74", "129 In3Zn 129 1.4 0.98 0.99", "130 InGaZn2 70 2.6 0.71 2.02", "131 In3Zn 131 0.7 1.74 1.23", "132 In2Zn 132 0.5 3.25 3.25", "133 In4 133 0.7 0.85 0.85", "134 In2GaZn 134 0.4 2.43 2.42", "135 In2Ga 135 0.7 3.73 3.73", "136 In2GaZn 125 1.6 1.18 1.67", "137 In4 73 2.0 0.57 1.04", "138 In3Ga 138 0.6 2.21 1.64", "139 In2Ga 116 2.6 1.76 1.79", "140 In4 84 2.5 0.70 0.92", "141 In2Zn 141 0.6 1.36 1.02", "142 In2Ga 133 2.6 0.85 1.88", "143 InGaZn2 143 0.8 2.14 2.11", "144 In4 144 0.7 2.00 2.00", "145 In2GaZn 84 1.9 1.14 2.30", "146 In2Zn 149 2.5 0.00 none", "147 InGaZn2 147 1.4 1.65 1.57", "148 In3Zn 148 0.7 2.66 2.66", "149 In2Ga 149 0.9 0.00 0.00", "150 In2GaZn 150 0.9 2.22 2.22", "151 In3Ga 73 2.6 1.36 none", "152 In2Ga 152 1.0 1.83 1.67", "153 In2Ga 153 1.1 1.48 1.40", "154 In3Ga 154 0.7 1.65 1.65", "155 In2Ga2 155 1.0 1.77 1.77", "156 In4 156 0.5 2.11 2.11", "157 In3Ga 157 0.5 2.19 2.19", "158 In4 158 0.8 2.69 2.69", "159 In2Zn2 159 0.7 2.55 2.31", "160 In3 113 2.3 1.45 3.18", "161 InZn2 161 0.4 2.73 2.24", "162 In3 162 1.2 1.21 1.20", "163 In3Zn 163 0.6 1.89 1.47", "164 In4 164 0.8 1.26 1.26", "165 In2Ga 165 0.5 2.76 2.76", "166 InGaZn 75 2.0 0.84 1.74", "167 InGaZn 163 2.8 1.89 none"], "after_a_plain_relaxation": {"mean_eV": 1.74, "standard_deviation_eV": 0.84, "mean_by_metals_eV": {"InGa2": "1.34 at 3 sites", "InGaZn": "1.43 at 3 sites", "In4": "1.44 at 14 sites", "In2GaZn": "1.52 at 14 sites", "InGaZn2": "1.52 at 5 sites", "In2Zn": "1.53 at 5 sites", "In3": "1.58 at 7 sites", "In3Ga": "1.85 at 13 sites", "In2Zn2": "1.87 at 6 sites", "In3Zn": "1.99 at 9 sites", "In2Ga": "2.01 at 12 sites"}}}, "cell's_gap_eV": {"r²SCAN": 1.07, "HSE06": 2.12, "DD-PBE0": 2.9, "HISS": 3.01, "HSE06, relaxed": 2.19}, "lowest_at_charge_+2": [{"site": "O 149 (In2Ga)", "its_metals_in_the_perfect_film_(and_how_many_O_each_has)": "Ga at 1.90 Å (4 O), In at 2.14 Å (6 O), In at 2.15 Å (6 O)", "film's_change": {"furthest_move": "O by 0.87 Å", "move_over_0.5_Å": "2 O and 1 Zn", "bonds_broken": "1 In–O and 1 Zn–O", "bonds_made": "1 Zn–O"}, "atoms_within_3.5_Å_xyz": "O 1.48 1.29 0.03; O -0.12 -2.05 0.05; In -1.84 1.31 0.47; Ga 1.03 1.18 1.78; In 1.35 -1.67 -1.28; O 1.34 -0.55 2.34; O -0.72 2.58 -0.86; O -2.72 -0.17 -0.76; O -0.69 1.70 2.22; In -1.90 -2.20 -1.06; O 2.03 -0.21 -2.60; O -2.65 -0.13 1.97; Ga 1.13 2.94 -1.04; O 3.14 -1.36 -0.06; O -0.23 -2.12 -2.73", "formation_energy_eV": {"r²SCAN": 0.84, "HSE06": 0.88, "DD-PBE0": 1.58, "HISS": 1.86, "HSE06, relaxed": 0.97}}, {"site": "O 149 (In2Ga)", "its_metals_in_the_perfect_film_(and_how_many_O_each_has)": "Ga at 1.90 Å (4 O), In at 2.14 Å (6 O), In at 2.15 Å (6 O)", "film's_change": {"furthest_move": "O by 0.85 Å", "move_over_0.5_Å": "3 O, 1 In and 1 Zn", "bonds_broken": "3 In–O and 1 Zn–O", "bonds_made": "1 In–O and 1 Zn–O"}, "atoms_within_3.5_Å_xyz": "O 1.48 1.28 0.01; O -0.14 -2.07 0.05; In -1.86 1.36 0.52; Ga 1.04 1.19 1.77; In 1.34 -1.67 -1.26; O 1.34 -0.55 2.34; O -2.71 -0.17 -0.73; O -0.72 2.60 -0.84; O -0.65 1.73 2.23; In -1.93 -2.20 -1.05; Ga 1.13 2.94 -1.03; O 2.04 -0.23 -2.60; O -2.73 0.04 1.99; O 3.14 -1.36 -0.05; O -0.22 -2.14 -2.72", "formation_energy_eV": {"r²SCAN": 0.88, "HSE06": 0.9, "DD-PBE0": 1.6, "HISS": 1.83, "HSE06, relaxed": 0.98}}, {"site": "O 149 (In2Ga)", "its_metals_in_the_perfect_film_(and_how_many_O_each_has)": "Ga at 1.90 Å (4 O), In at 2.14 Å (6 O), In at 2.15 Å (6 O)", "film's_change": {"furthest_move": "O by 1.78 Å", "move_over_0.5_Å": "11 O, 3 In, 2 Zn and 1 Ga", "bonds_broken": "5 In–O, 2 Ga–O and 3 Zn–O", "bonds_made": "5 In–O, 2 Ga–O and 2 Zn–O"}, "atoms_within_3.5_Å_xyz": "O -0.12 -2.04 0.03; O 1.55 1.40 0.15; In -1.83 1.35 0.55; Ga 1.09 1.32 1.91; In 1.36 -1.74 -1.32; O -0.71 2.59 -0.83; O -2.72 -0.14 -0.73; O 1.36 -0.42 2.48; O -0.66 1.84 2.27; In -1.91 -2.17 -1.09; O 1.97 -0.22 -2.59; O -2.63 -0.09 1.94; Ga 1.13 2.98 -0.96; O 3.13 -1.33 -0.10", "formation_energy_eV": {"r²SCAN": 0.94, "HSE06": 1.06, "DD-PBE0": 1.77, "HISS": 2.15, "HSE06, relaxed": 1.15}}], "lowest_at_charge_0,_from_218_starts": [{"site": "O 146 (In2Zn)", "trapped_electrons": {"of_the_highest_filled_level": "In with 4 O has 19% (and gains 0.68 e), In with 5 O has 12% (and gains 0.38 e), Zn with 4 O has 6% (and gains 0.12 e)", "closest_of_those_metals": "In–In at 2.89 Å, against 3.30 in the perfect film"}, "film's_change": {"furthest_move": "In by 0.33 Å"}, "atoms_within_3.5_Å_xyz": "In 0.67 1.20 -1.05; In 1.44 -0.53 1.14; Zn -1.84 0.63 0.28; O -2.14 -1.11 -0.59; O 0.28 -0.95 -2.44; Ga -0.86 -2.09 -1.53; O -1.40 1.42 2.12; O 0.29 -2.19 2.01; O 2.37 -2.09 -0.12; O -1.94 2.49 -0.38; O 2.65 1.54 1.01; O 0.68 3.25 0.05; O 1.14 0.06 3.17", "formation_energy_eV": {"r²SCAN": 2.8, "HSE06": 2.59, "DD-PBE0": 2.62, "HISS": 3.0, "HSE06, relaxed": 2.59}}, {"site": "O 78 (In2Zn2)", "trapped_electrons": {"of_the_highest_filled_level": "In with 4 O has 21% (and gains 0.72 e), Zn with 3 O has 17% (and gains 0.34 e)", "closest_of_those_metals": "In–Zn at 2.58 Å, against 3.18 in the perfect film"}, "film's_change": {"furthest_move": "Zn by 0.77 Å", "move_over_0.5_Å": "1 Zn and 1 In", "bonds_made": "1 Zn–O"}, "atoms_within_3.5_Å_xyz": "In -0.70 -1.29 -0.06; Zn 1.37 -0.13 0.97; O -0.50 2.25 -0.62; In -0.34 0.85 -2.34; Zn 0.01 2.49 1.23; O 2.73 -0.32 -0.49; O 1.85 1.71 1.38; O -2.72 -1.17 0.38; O -1.55 -1.75 -2.06; O 0.93 -2.91 -0.59; Zn 2.05 -1.57 -1.85; O -0.78 -2.33 2.10; O 0.73 -0.85 -3.07; O -2.56 0.97 -1.81; O 1.64 1.88 -2.24; O 1.78 -1.32 2.53; Zn -3.44 0.60 -0.02", "formation_energy_eV": {"r²SCAN": 2.88, "HSE06": 2.64, "DD-PBE0": 2.68, "HISS": 3.09, "HSE06, relaxed": 2.64}}], "level_(+2/0)_from_the_conduction_edge_eV": {"r²SCAN": 0.98, "HSE06": 0.85, "DD-PBE0": 0.52, "HISS": 0.58, "HSE06, relaxed": 0.81}, "methods_agree_on_its_sign": true, "notes": ["The defect was undone at 29 minima of charge +2, and the film gained under 0.05 eV at each."], "run_times": ["rough r²SCAN relaxations of a search, in our DFT code, 124 runs (167 to 168 atoms): 108 to 2,691 s each on 4 vCPUs (AMD EPYC, Intel Xeon).", "relaxations with a learned potential, and not DFT, 2 runs (167 atoms): 91 to 100 s each on one shared H100.", "anneals by molecular dynamics, and relaxations with a learned potential, and not DFT, 2 runs (167 atoms): 320 to 339 s each on one shared H100.", "r²SCAN single points at the search's sites, with the search for lower states, in our DFT code, 6 runs (167 atoms): 2,284 to 9,551 s each on 8 vCPUs (AMD EPYC, Intel Xeon).", "r²SCAN relaxation and single point, in our DFT code, 8 runs (167 atoms): 143 to 942 s each on 8 vCPUs (AMD EPYC, Intel Xeon).", "single points in HSE06, DD-PBE0, HISS, with the search for lower states, in our DFT code, 12 runs (167 atoms): 40 to 63 s each on one H100.", "HSE06 relaxation and single point, in our DFT code, 5 runs (167 atoms): 22 to 29 s each on one H100.", "r²SCAN relaxation and single point, in our DFT code (168 atoms): 20 s on one H200.", "single points in HSE06, DD-PBE0, HISS, with the search for lower states, in our DFT code (168 atoms): 60 s on one H200.", "HSE06 relaxation and single point, in our DFT code (168 atoms): 28 s on one H200.", "single points in r²SCAN, HSE06, DD-PBE0, HISS, with the search for lower states, in our DFT code (168 atoms): 138 s on one H200.", "single points in HSE06, with the search for lower states, in our DFT code (168 atoms): 41 s on one H200.", "the whole cell's rough r²SCAN force constants, by finite differences, in our DFT code, 14 runs (167 atoms): 6,228 to 24,025 s each on 4 vCPUs (AMD EPYC, Intel Xeon).", "single points in HSE06, DD-PBE0, HISS, with the search for lower states, in our DFT code, 8 runs (167 atoms): 617 to 2,643 s each on 16 vCPUs (AMD EPYC, Intel Xeon).", "HSE06 relaxation and single point, in our DFT code, 3 runs (167 atoms): 351 to 2,222 s each on 16 vCPUs (AMD EPYC, Intel Xeon).", "r²SCAN saddle search and single point, in our DFT code, 12 runs (167 atoms): 161 to 651 s each on 8 vCPUs (AMD EPYC, Intel Xeon).", "HSE06 saddle search and single point, in our DFT code, 6 runs (167 atoms): 720 to 3,687 s each on 16 vCPUs (AMD EPYC, Intel Xeon).", "HSE06 saddle search and single point, in our DFT code, 6 runs (167 atoms): 31 to 62 s each on one H100.", "the whole cell's rough r²SCAN force constants, by finite differences, in our DFT code, 4 runs (167 atoms): 135 to 158 s each on one H100.", "the molecule O₂ in each method, in our DFT code (2 atoms): 46 s on one H200."]}